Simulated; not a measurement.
{"series": "Guests making the same hops into vacancies of amorphous Ru₄₆W₂₈N₂₆, in which only the guest changes", "guest": "Mo", "host": "amorphous Ru₄₆W₂₈N₂₆", "what": "One Mo atom on a site of Ru or W, hopping into a vacancy of that site's element beside it. A real glass needn't diffuse by vacancies, which can close up, above all when it's warm.", "method": "Plane-wave PAW DFT in our DFT code, in neutral cells at the host's own lattice, with a Gaussian smearing of 0.1 eV and no vibrational terms. r²SCAN relaxed the atoms to about 0.025 eV/Å, and ran climbing-image elastic bands to 0.06, at the one k-point (¼, ¼, ¼) and without the program's default test that a top has only one unstable direction. Its energies are single points with a search for lower electronic states, on a shifted 2×2×2 mesh, with a smooth cutoff centred on 510 eV, and are extrapolated to no smearing. PBEsol and RPBE have the same structures, scaled to the host's volume in that functional, with no relaxation or search of their own, so a very low barrier can come out negative. They start from r²SCAN's state, or for a foreign guest from V to Ni afresh, with a moment on it.", "search": "The learned potential PET-MAD-S 1.6 tried 24 random vacancies, each with up to three of its nearest like atoms. 22 stayed open at both ends of a hop with a barrier, and each took its easiest such hop. r²SCAN ran 12 of them for the host's own atom, and these are among those that it confirmed. So they aren't a fair sample of all its sites, and probably favour that atom over a guest. A guest starts from that atom's band. The potential also relaxed three bowed paths for it, and r²SCAN ran the lowest that went another way, if that was about as low. Other neighbours' hops, and the vacancy's way back round the guest, weren't tried.", "definitions": "The substitution energy is that of exchanging a host atom for the guest, with both elements as reservoirs. It and the binding count from any lower state to which the host relaxed once its atom was put back (host_settled_by_eV). A vacancy's formation energy is against its own element too. The binding is positive where the guest makes the vacancy cheaper to form. The barrier is the path's top over its start. The activation over the host's own atom is the guest's barrier, less that atom's on the same hop and less the binding. An element's reference is its crystal, relaxed in each functional: body-centred cubic Mo; hexagonal close-packed Ru; body-centred cubic W. A rate is (kT/h) exp(−barrier/kT), with that prefactor assumed, for a guest that is already at the start. It ignores the hop back, and so is no rate of diffusion. Neighbours lie within 0.45 Å of the sum of the two covalent radii. Charges and volumes are Bader's, and are null where the program warned of unstable basins at or beside the guest, and for Be, whose charges proved erratic. Moments are Hirshfeld's, and in a host that is otherwise no magnet a small one on the cell alone may be an artefact. atoms_near lists those within 3.6 Å of the guest, by their x, y and z from it in Å. band is at the one k-point, and gives each image's distance of the guest from its start in Å, and its energy in eV. Of the other bands, an unfinished one was usually stopped as too high, so its top is no saddle, and one to no well ends under 0.05 eV below its top. band's_warnings are the program's own codes. estimated_change_at_a_relaxed_volume_eV comes from the pressures and the bulk modulus, and isn't included in any value.", "lab_check": "This sort of host hasn't been checked. In metallic glasses, changes between guests in the main method's mean activation over the host's own atom missed those in measured activation energies of diffusion by 105% of their size.", "known_errors": "Sites differ, and one guest's barriers in one host scatter by a median 60% of their mean. A missed path leaves a barrier too high. Twice as many bowed paths from another seed moved 48 barriers by a mean of 0.000 eV (0.0% of their mean size). Going from the one k-point to the mesh moved 1309 barriers of voids and vacancies by a mean of 0.05 eV (5% of their mean size), and a 3×3×3 mesh then moved 16 voids' barriers by a mean of 0.02 eV (1% of their mean size). VASP's r²SCAN, on the same structures, differed from 23 barriers by a mean of 0.005 eV (0.5% of their mean size). The test of a top's order left 13 voids' barriers unchanged, 12 of them in metallic glasses. Three more, in trial cells of nitrides, gave no comparison, as the repeat found a lower start. No larger cell was tried.", "the_host": {"cells": "3 periodic cells with no surface, chosen from four or five for a low energy and no strong Bragg peak, though so small a cell can be partly ordered or demixed. Learned potentials quenched them from the melt (NEP89, under 1 GPa, at about 9 and 30 K/ps; PET-MAD-S 1.6 at about 200 K/ps), with springs to keep hot anions from pairing. The learned PET-MAD-S 1.6 annealed each briefly and kept whichever of 400 or more local disturbances, swaps of unlike atoms among them, lowered it, and r²SCAN relaxed it to about zero stress. Such a glass can still settle further, and a deposited film can be more porous, less pure or crystalline.", "atoms_in_a_cell": {"N": 28, "Ru": 50, "W": 30}, "in_r²SCAN_without_spin": {"density_g_cm3": 13.04, "one_cell's_rough_bulk_modulus_GPa": 260, "states_at_the_Fermi_level_per_eV_and_atom": 0.58, "mean_Bader_charges_e": {"N": -1.32, "Ru": -0.07, "W": 1.34}}}, "over_the_hops": {"on_Ru_sites": {"substitution_energy_eV": {"count": 2, "mean": {"r²SCAN": -0.53, "PBEsol": -0.58, "RPBE": -0.53}, "r²SCAN's_range": [-0.87, -0.18], "r²SCAN's_standard_error": 0.34, "methods'_agreement_beyond_0.05_eV": {"on_each_member's_sign": {"agree": 2, "disagree": 0}, "on_each_pair's_order": {"agree": 1, "disagree": 0}}}, "binding_to_the_vacancy_eV": {"count": 1, "mean": {"r²SCAN": 0.06, "PBEsol": 0.04, "RPBE": 0.07}, "methods'_agreement_beyond_0.05_eV": {"on_each_member's_sign": {"agree": 0, "disagree": 0, "too_close_to_tell": 1}}}, "barrier_eV": {"count": 2, "mean": {"r²SCAN": 0.88, "PBEsol": 0.83, "RPBE": 0.84}, "r²SCAN's_range": [0.55, 1.21], "r²SCAN's_standard_error": 0.33, "methods'_agreement_beyond_0.05_eV": {"on_each_member's_sign": {"agree": 2, "disagree": 0}, "on_each_pair's_order": {"agree": 1, "disagree": 0}}}, "activation_over_the_host's_own_atom_eV": {"count": 1, "mean": {"r²SCAN": -0.69, "PBEsol": -0.59, "RPBE": -0.7}, "methods'_agreement_beyond_0.05_eV": {"on_each_member's_sign": {"agree": 1, "disagree": 0}}}}, "on_W_sites": {"substitution_energy_eV": {"count": 2, "mean": {"r²SCAN": -0.11, "PBEsol": -0.09, "RPBE": -0.1}, "r²SCAN's_range": [-0.14, -0.09], "r²SCAN's_standard_error": 0.02, "methods'_agreement_beyond_0.05_eV": {"on_each_member's_sign": {"agree": 2, "disagree": 0}, "on_each_pair's_order": {"agree": 0, "disagree": 0, "too_close_to_tell": 1}}}, "binding_to_the_vacancy_eV": {"count": 2, "mean": {"r²SCAN": -0.05, "PBEsol": -0.04, "RPBE": -0.05}, "r²SCAN's_range": [-0.12, 0.02], "r²SCAN's_standard_error": 0.07, "methods'_agreement_beyond_0.05_eV": {"on_each_member's_sign": {"agree": 1, "disagree": 0, "too_close_to_tell": 1}, "on_each_pair's_order": {"agree": 1, "disagree": 0}}}, "barrier_eV": {"count": 2, "mean": {"r²SCAN": 1.09, "PBEsol": 1.09, "RPBE": 1.1}, "r²SCAN's_range": [1.02, 1.16], "r²SCAN's_standard_error": 0.07, "methods'_agreement_beyond_0.05_eV": {"on_each_member's_sign": {"agree": 2, "disagree": 0}, "on_each_pair's_order": {"agree": 0, "disagree": 0, "too_close_to_tell": 1}}}, "activation_over_the_host's_own_atom_eV": {"count": 2, "mean": {"r²SCAN": -0.16, "PBEsol": -0.16, "RPBE": -0.16}, "r²SCAN's_range": [-0.16, -0.15], "r²SCAN's_standard_error": 0.0, "methods'_agreement_beyond_0.05_eV": {"on_each_member's_sign": {"agree": 2, "disagree": 0}, "on_each_pair's_order": {"agree": 0, "disagree": 0, "too_close_to_tell": 1}}}}}, "hops": [{"hop": 1, "cell": 1, "between_sites_of": "W", "barrier_eV": {"r²SCAN": 1.02, "PBEsol": 0.9, "RPBE": 1.09}, "end_over_start_eV": {"r²SCAN": 0.42, "PBEsol": 0.29, "RPBE": 0.75}, "substitution_energy_eV": {"r²SCAN": -0.09, "PBEsol": -0.07, "RPBE": -0.08}, "binding_to_the_vacancy_eV": {"r²SCAN": 0.02, "PBEsol": 0.02, "RPBE": 0.01}, "activation_over_the_host's_own_atom_eV": {"r²SCAN": -0.15, "PBEsol": -0.14, "RPBE": -0.16}, "barrier_of_the_host's_own_atom_eV": {"r²SCAN": 1.16, "PBEsol": 1.02, "RPBE": 1.23}, "vacancy's_formation_energy_with_no_guest_eV": {"PBEsol": 1.94, "RPBE": 1.07}, "log10_of_the_hop's_rate_per_s": {"100 °C": {"r²SCAN": -0.9, "PBEsol": 0.8, "RPBE": -1.8, "spread": 2.6}, "400 °C": {"r²SCAN": 5.5, "PBEsol": 6.4, "RPBE": 5.0, "spread": 1.4}}, "in_r²SCAN": {"with_no_vacancy": {"distance_from_the_site_Å": 0.0, "neighbours": {"N": {"count": 2, "shortest_Å": 2.0, "mean_Å": 2.01}, "Ru": {"count": 7, "shortest_Å": 2.65, "mean_Å": 2.81}, "W": {"count": 3, "shortest_Å": 2.8, "mean_Å": 3.06}}, "charge_e": 1.17, "volume_Å³": 13.2, "moment_μB": 0.0}, "at_the_start": {"neighbours": {"N": {"count": 2, "shortest_Å": 1.87, "mean_Å": 1.96}, "Ru": {"count": 7, "shortest_Å": 2.64, "mean_Å": 2.93}, "W": {"count": 3, "shortest_Å": 2.74, "mean_Å": 2.94}}, "charge_e": 1.11, "volume_Å³": 13.9, "moment_μB": 0.0}, "at_the_top": {"neighbours": {"N": {"count": 3, "shortest_Å": 1.87, "mean_Å": 2.08}, "Ru": {"count": 5, "shortest_Å": 2.73, "mean_Å": 2.99}, "W": {"count": 3, "shortest_Å": 2.72, "mean_Å": 2.88}}, "charge_e": 1.3, "volume_Å³": 13.8, "moment_μB": 0.0}, "moving_most_across_the_top": "the guest", "at_the_end": {"neighbours": {"N": {"count": 5, "shortest_Å": 1.83, "mean_Å": 2.16}, "Ru": {"count": 2, "shortest_Å": 2.83, "mean_Å": 2.89}, "W": {"count": 5, "shortest_Å": 2.65, "mean_Å": 3.17}}, "charge_e": 1.61, "volume_Å³": 13.1, "moment_μB": 0.0}, "jump_Å": 2.35, "neighbours_left_behind": 7, "other_atoms_that_moved_over_1_Å": [], "band": [[0.0, 0.0], [0.1, 0.12], [0.3, 0.59], [0.7, 1.0], [1.2, 0.75], [1.4, 0.52], [1.6, 0.51], [1.8, 0.7], [2.2, 0.63], [2.4, 0.39]], "moved_with_spin": false, "rise_in_the_cell's_pressure_from_start_to_top_GPa": -0.73, "estimated_change_at_a_relaxed_volume_eV": {"barrier": -0.01}}}, {"hop": 2, "cell": 1, "between_sites_of": "W", "barrier_eV": {"r²SCAN": 1.16, "PBEsol": 1.29, "RPBE": 1.11}, "end_over_start_eV": {"r²SCAN": -0.42, "PBEsol": -0.29, "RPBE": -0.23}, "substitution_energy_eV": {"r²SCAN": -0.14, "PBEsol": -0.1, "RPBE": -0.11}, "binding_to_the_vacancy_eV": {"r²SCAN": -0.12, "PBEsol": -0.1, "RPBE": -0.11}, "activation_over_the_host's_own_atom_eV": {"r²SCAN": -0.16, "PBEsol": -0.17, "RPBE": -0.17}, "barrier_of_the_host's_own_atom_eV": {"r²SCAN": 1.44, "RPBE": 1.39}, "log10_of_the_hop's_rate_per_s": {"100 °C": {"r²SCAN": -2.8, "PBEsol": -4.5, "RPBE": -2.1, "spread": 2.4}, "400 °C": {"r²SCAN": 4.4, "PBEsol": 3.5, "RPBE": 4.8, "spread": 1.3}}, "in_r²SCAN": {"with_no_vacancy": {"distance_from_the_site_Å": 0.0, "neighbours": {"N": {"count": 3, "shortest_Å": 2.04, "mean_Å": 2.13}, "Ru": {"count": 8, "shortest_Å": 2.64, "mean_Å": 2.91}, "W": {"count": 4, "shortest_Å": 2.92, "mean_Å": 3.0}}, "charge_e": 1.27, "volume_Å³": 12.3, "moment_μB": 0.0}, "at_the_start": {"neighbours": {"N": {"count": 3, "shortest_Å": 1.95, "mean_Å": 2.0}, "Ru": {"count": 8, "shortest_Å": 2.68, "mean_Å": 2.99}, "W": {"count": 3, "shortest_Å": 2.93, "mean_Å": 3.06}}, "charge_e": 1.49, "volume_Å³": 12.1, "moment_μB": 0.0}, "at_the_top": {"neighbours": {"N": {"count": 3, "shortest_Å": 1.84, "mean_Å": 1.9}, "Ru": {"count": 6, "shortest_Å": 2.81, "mean_Å": 3.09}, "W": {"count": 3, "shortest_Å": 3.18, "mean_Å": 3.22}}, "charge_e": 1.63, "volume_Å³": 13.9, "moment_μB": 0.0}, "moving_most_across_the_top": "the guest", "at_the_end": {"neighbours": {"N": {"count": 4, "shortest_Å": 1.94, "mean_Å": 2.05}, "Ru": {"count": 4, "shortest_Å": 2.55, "mean_Å": 2.79}, "W": {"count": 3, "shortest_Å": 3.01, "mean_Å": 3.17}}, "charge_e": 1.69, "volume_Å³": 11.4, "moment_μB": 0.0}, "jump_Å": 2.54, "neighbours_left_behind": 11, "other_atoms_that_moved_over_1_Å": [], "band": [[0.0, 0.0], [0.3, 0.38], [0.9, 1.21], [1.6, 0.52], [1.9, -0.27], [2.0, -0.41], [2.2, -0.31], [2.3, -0.33], [2.0, -0.41], [2.3, -0.34], [2.5, -0.56]], "moved_with_spin": false, "rise_in_the_cell's_pressure_from_start_to_top_GPa": 0.77, "estimated_change_at_a_relaxed_volume_eV": {"barrier": 0.01}}}, {"hop": 3, "cell": 2, "between_sites_of": "Ru", "barrier_eV": {"r²SCAN": 0.55, "PBEsol": 0.57, "RPBE": 0.63}, "end_over_start_eV": {"r²SCAN": 0.42, "PBEsol": 0.39, "RPBE": 0.56}, "substitution_energy_eV": {"r²SCAN": -0.18, "PBEsol": -0.24, "RPBE": -0.21}, "binding_to_the_vacancy_eV": {"r²SCAN": 0.06, "PBEsol": 0.04, "RPBE": 0.07}, "activation_over_the_host's_own_atom_eV": {"r²SCAN": -0.69, "PBEsol": -0.59, "RPBE": -0.7}, "barrier_of_the_host's_own_atom_eV": {"r²SCAN": 1.18, "PBEsol": 1.12, "RPBE": 1.26}, "vacancy's_formation_energy_with_no_guest_eV": {"r²SCAN": 0.17, "PBEsol": 0.48, "RPBE": 0.08}, "log10_of_the_hop's_rate_per_s": {"100 °C": {"r²SCAN": 5.5, "PBEsol": 5.2, "RPBE": 4.3, "spread": 1.2}, "400 °C": {"r²SCAN": 9.0, "PBEsol": 8.9, "RPBE": 8.4, "spread": 0.6}}, "in_r²SCAN": {"with_no_vacancy": {"distance_from_the_site_Å": 0.1, "neighbours": {"N": {"count": 1, "shortest_Å": 2.01, "mean_Å": 2.01}, "Ru": {"count": 7, "shortest_Å": 2.56, "mean_Å": 2.71}, "W": {"count": 3, "shortest_Å": 2.77, "mean_Å": 2.82}}, "charge_e": 0.84, "volume_Å³": 13.1, "moment_μB": 0.0}, "at_the_start": {"neighbours": {"N": {"count": 1, "shortest_Å": 1.96, "mean_Å": 1.96}, "Ru": {"count": 8, "shortest_Å": 2.54, "mean_Å": 2.88}, "W": {"count": 4, "shortest_Å": 2.75, "mean_Å": 3.08}}, "charge_e": 0.92, "volume_Å³": 14.4, "moment_μB": 0.0}, "at_the_top": {"neighbours": {"N": {"count": 1, "shortest_Å": 1.94, "mean_Å": 1.94}, "Ru": {"count": 5, "shortest_Å": 2.44, "mean_Å": 2.7}, "W": {"count": 6, "shortest_Å": 3.07, "mean_Å": 3.37}}, "charge_e": 1.01, "volume_Å³": 15.3, "moment_μB": 0.0}, "moving_most_across_the_top": "the guest", "at_the_end": {"neighbours": {"N": {"count": 2, "shortest_Å": 1.99, "mean_Å": 2.09}, "Ru": {"count": 7, "shortest_Å": 2.73, "mean_Å": 2.97}, "W": {"count": 4, "shortest_Å": 2.82, "mean_Å": 3.03}}, "charge_e": 1.05, "volume_Å³": 14.2, "moment_μB": 0.0}, "jump_Å": 1.69, "neighbours_left_behind": 5, "other_atoms_that_moved_over_1_Å": [], "band": [[0.0, 0.0], [0.1, 0.09], [0.5, 0.44], [1.0, 0.64], [1.3, 0.6], [1.5, 0.61], [1.7, 0.49]], "moved_with_spin": false, "rise_in_the_cell's_pressure_from_start_to_top_GPa": -0.39, "estimated_change_at_a_relaxed_volume_eV": {"barrier": -0.01}}}, {"hop": 4, "cell": 3, "between_sites_of": "Ru", "no_binding": "Beside the vacancy the guest led to an arrangement that is lower for the host's own atom too, and that gain would count as binding.", "barrier_eV": {"r²SCAN": 1.21, "PBEsol": 1.09, "RPBE": 1.04}, "end_over_start_eV": {"r²SCAN": -1.09, "PBEsol": -0.76, "RPBE": -1.12}, "substitution_energy_eV": {"r²SCAN": -0.87, "PBEsol": -0.93, "RPBE": -0.85}, "barrier_of_the_host's_own_atom_eV": {"r²SCAN": 0.61, "PBEsol": 0.64, "RPBE": 0.46}, "log10_of_the_hop's_rate_per_s": {"100 °C": {"r²SCAN": -3.4, "PBEsol": -1.9, "RPBE": -1.1, "spread": 2.3}, "400 °C": {"r²SCAN": 4.1, "PBEsol": 4.9, "RPBE": 5.4, "spread": 1.3}}, "in_r²SCAN": {"with_no_vacancy": {"distance_from_the_site_Å": 0.2, "neighbours": {"N": {"count": 2, "shortest_Å": 2.02, "mean_Å": 2.16}, "Ru": {"count": 6, "shortest_Å": 2.55, "mean_Å": 2.77}, "W": {"count": 5, "shortest_Å": 2.8, "mean_Å": 3.03}}, "charge_e": 1.0, "volume_Å³": 12.8, "moment_μB": 0.0}, "at_the_start": {"neighbours": {"N": {"count": 2, "shortest_Å": 2.01, "mean_Å": 2.09}, "Ru": {"count": 4, "shortest_Å": 2.49, "mean_Å": 2.71}, "W": {"count": 5, "shortest_Å": 2.73, "mean_Å": 3.02}}, "charge_e": 1.01, "volume_Å³": 14.1, "moment_μB": 0.0}, "at_the_top": {"neighbours": {"N": {"count": 1, "shortest_Å": 2.17, "mean_Å": 2.17}, "Ru": {"count": 5, "shortest_Å": 2.43, "mean_Å": 2.92}, "W": {"count": 5, "shortest_Å": 2.7, "mean_Å": 3.02}}, "charge_e": 0.81, "volume_Å³": 15.4, "moment_μB": 0.0}, "moving_most_across_the_top": "the guest", "at_the_end": {"neighbours": {"N": {"count": 1, "shortest_Å": 2.12, "mean_Å": 2.12}, "Ru": {"count": 6, "shortest_Å": 2.54}, "W": {"count": 5, "shortest_Å": 2.83, "mean_Å": 2.98}}, "charge_e": 0.81, "volume_Å³": 14.0, "moment_μB": 0.0}, "jump_Å": 2.33, "neighbours_left_behind": 7, "other_atoms_that_moved_over_1_Å": ["N 1.1", "N 1.1"], "band": [[0.0, 0.0], [0.7, 1.23], [1.6, 0.6], [2.2, 0.37], [2.3, -0.36], [2.3, -0.79], [2.3, -0.93]], "moved_with_spin": false, "rise_in_the_cell's_pressure_from_start_to_top_GPa": -0.22, "estimated_change_at_a_relaxed_volume_eV": {"barrier": 0.0}}, "notes_on_the_results": {"doubts": ["At the end, a host atom lies over 1 Å from its place in the hop of the host's own atom."]}}], "run_times": ["r²SCAN relaxations and elastic bands in our DFT code, for a hop into a vacancy, 7 runs (107 atoms): 32 to 79 s each on one H200.", "searches for lower electronic states, and single points in r²SCAN, PBEsol and RPBE, in our DFT code, 14 runs (107 to 108 atoms): 39 to 167 s each on one H200.", "a search for paths on the learned potential PET-MAD-S 1.6, 4 runs (107 atoms): 331 to 781 s each on 4 vCPUs (AMD EPYC, Intel Xeon).", "r²SCAN relaxations in our DFT code, of a guest on the host's site, 4 runs (108 atoms): 150 to 235 s each on 8 vCPUs (AMD EPYC).", "r²SCAN relaxations and elastic bands in our DFT code, for a hop into a vacancy (107 atoms): 40 s on one H100.", "r²SCAN relaxation of an element's crystal in our DFT code, 3 runs (1 to 2 atoms): 9 to 12 s each on 8 vCPUs (AMD EPYC).", "PBEsol relaxation of an element's crystal in our DFT code, 3 runs (1 to 2 atoms): 7 to 9 s each on 8 vCPUs (AMD EPYC).", "RPBE relaxation of an element's crystal in our DFT code, 3 runs (1 to 2 atoms): 6 to 8 s each on 8 vCPUs (AMD EPYC).", "searches for lower electronic states, and single points in r²SCAN, PBEsol and RPBE, in our DFT code (108 atoms): 50 s on one H100."]}